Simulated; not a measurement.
{"formula": "CsCaBiO3", "space_group": "P2_1/m", "property": "Bader charges", "method": {"name": "r²SCAN+rVV10, with Bader's analysis of the density", "program": "our DFT code", "known_error": "In our tests on over 100 crystals, our DFT code's and VASP's mean charges of an element differed by 0.01 e in the median, and by about 0.3 e at most, in perchlorates, where our DFT code's match a calculation with all the electrons."}, "notes": ["A Bader charge is not an oxidation state: in a salt it's usually smaller, and in an alloy it also counts how the atoms share the space.", "Our own script averages the atoms' charges, and gives any maximum of the density on a bond between two like atoms of a non-metal or metalloid to those atoms.", "The values leave out spin–orbit coupling.", "The remaining notes are on the crystal's structure and ground state.", "Without spin–orbit coupling, a wide gap in r²SCAN+rVV10 of an oxide of Bi is typically within about 10% of the measured edge of absorption."], "caution": "The crystal's structure or ground state is in some doubt; see the notes after the results.", "values": {"mean_charges_e": {"Cs": 0.8, "Ca": 1.57, "Bi": 1.68, "O": -1.35}, "mean_basin_volumes_Å3": {"Cs": 37.6, "Ca": 13.0, "Bi": 26.6, "O": 18.1}}, "structure": {"cell": {"a": 6.195, "b": 4.588, "c": 9.334, "beta": 83.3}, "sites": [["Cs", "2e", 0.1668, 0.25, 0.3279], ["Ca", "2e", 0.7855, 0.25, 0.0104], ["Bi", "2e", 0.3344, 0.25, 0.732], ["O", "2e", 0.154, 0.25, 0.9373], ["O", "2e", 0.6305, 0.25, 0.8067], ["O", "2e", 0.6844, 0.25, 0.2523]], "relaxed_in": "r²SCAN+rVV10", "starting_structure": "a calculated one from the Alexandria database"}, "ground_state": {"method": "r²SCAN+rVV10", "program": "our DFT code", "energy_above_hull_meV_per_atom": 75, "magnetic_order": "none"}, "notes_on_the_results": {"notes": ["The remaining notes are on the crystal's structure and ground state.", "The crystal's relaxation moved far from the starting structure."]}, "run_times": {"this_property": ["Our DFT code, r²SCAN+rVV10 single point with Bader charges (12 atoms, 150 k-points): 9 s on 16 vCPUs (Intel Xeon)."]}}